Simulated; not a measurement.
{"material": "amorphous Zr₀.₆Hf₀.₄O₂ on Si", "family": "amorphous insulators on silicon, germanium and other cubic channels", "design": {"channel": "Si", "host": "Zr", "guest": "Hf", "share": 0.4, "nitrogen": 0}, "what": "one periodic stack of amorphous Zr₀.₆Hf₀.₄O₂ and Si(001), with two interfaces", "formula": "Hf14Zr21O86Si88", "method": "A stack is periodic, with two abrupt interfaces on Si(001), and has no native oxide, interlayer, hydrogen or fixed charge. The insulator has just enough extra anions to take the electrons of the faces' cut bonds. The insulator was melted and quenched between the faces by the learned potential PET-MAD, with every mass set to 25 u, under restraints that keep the channel whole, its back bonds free of anions, the anions apart and the film unpolarised. Then r²SCAN relaxed it for up to about eight steps at one k-point, with the channel's inner planes held, and lined up the two sides by the potentials at their atoms. The insulator's edges are medians over 6 cells of the glass alone, which PET-MAD quenched and r²SCAN relaxed. They are from PBE0 with 1/ε∞ of exact exchange, in one snapshot of PET-MAD's zero-point and 300 K vibrations. The channel's edges are HSE06's at r²SCAN's lattice, with the valence edge raised as spin–orbit coupling raises r²SCAN's. The code is our DFT code, but for the channel's lattice and spin–orbit shift and the glass's ε∞, which are VASP's.", "check_against_measurements": {"summary": "This method failed its check, against internal photoemission from one group on 12 channels and photoemission from seven groups on silicon. Between channels, a change in the insulator's conduction edge over the channel's valence edge was 0.68 eV off (root mean square), where 0.5 was allowed and predicting no change gives 0.70. A change of insulator was 0.69 eV off for electrons, against 0.64, and 0.87 for holes, against 0.92. Without silica, both were about twice as far off as predicting no change. Against internal photoemission, the conduction edges of insulators other than silica lay 0.5 eV too low on silicon, on average, and 0.5 eV too high on germanium. Barriers for holes were 0.7 eV too high on average, and Al₂O₃'s and HfO₂'s on silicon 0.9 to 2.3 eV too high. Nine of the alloy channels weren't compared, SiGe among them. The channel's gap, which the barrier for electrons subtracts, is unchecked, as are the density, the permittivity and the bonds.", "properties": {}}, "caveats": ["The potential feels no long-range field, and it sets where the ions near the interface end up, and so the interface's dipole. Melting eight pairs again in r²SCAN moved their mean barriers by up to 0.7 eV, and the standard errors leave that out.", "A stack has a gap if r²SCAN gives it over 0.3 eV at its one k-point. The others are averaged in, and the mean is unsound if they are the majority.", "By our own rule, a cell is partly crystallised if its cations' strongest Bragg peak is over half a perfect crystal's. Glassy ones have 0.15 to 0.4 of it, and some lie between.", "The hybrid's gaps of these glasses can miss those of real films by about 2 eV either way. Silica's is 9.9 eV against a measured 8.9 (Afanas'ev and Stesmans, 2000)."], "why_null": "On silicon, melts by this potential put the conduction edges of Al₂O₃, AlN and ZrO₂ 0.9 to 1.7 eV below those from internal photoemission, so such melts' barriers are left null where the cations are mostly Al or mostly Zr.", "against_photoemission": "This very pair wasn't compared. In the check's ZrO₂ on Si, the insulator's conduction edge over the channel's valence edge is 0.57 eV below the median of 3 series of measurements (whose values span 1.0 eV), and the barrier for holes is 0.30 eV above the median of 3 series of measurements (whose values span 0.6 eV). This design may miss by another amount.", "this_stack": {"electron_barrier_ev": null, "hole_barrier_ev": null, "r2scan_gap_at_one_k_point_ev": 0.742}, "mean_of_all_stacks": {"electron_barrier_ev": null, "hole_barrier_ev": null, "percent_with_a_gap": 100.0}, "partly_crystallised": false, "strongest_bragg_peak_of_the_cations": 0.322, "mean_atom_of_the_channel_faces": {"bonds_to_insulator_anions": 1.938, "bonds_to_insulator_cations": 0.0, "bonds_along_the_face": 0.0, "share_with_under_four_bonds": 0.062}, "largest_force_left_ev_angstrom": 0.12, "quench_ps": 13.8, "structure_from_learned_potential": {"lattice_angstrom": [[10.88, 0.0, 0.0], [0.0, 10.88, 0.0], [0.0, 0.0, 29.865]], "sites_fractional": [["Si", 0.9706, 0.9878, 0.4587], ["Si", 0.28, 0.2721, 0.4544], ["Si", 0.0228, 0.5213, 0.4367], ["Si", 0.2267, 0.7168, 0.4565], ["Si", 0.5095, 0.0054, 0.4576], ["Si", 0.7251, 0.21, 0.4606], ["Si", 0.4923, 0.476, 0.4599], ["Si", 0.7717, 0.7714, 0.4554], ["Si", 0.1318, 0.3632, 0.4069], ["Si", 0.3801, 0.1237, 0.4102], ["Si", 0.1266, 0.8788, 0.416], ["Si", 0.3813, 0.6199, 0.4132], ["Si", 0.6279, 0.3651, 0.4139], ["Si", 0.8686, 0.1207, 0.4102], ["Si", 0.6238, 0.8729, 0.4108], ["Si", 0.8658, 0.6299, 0.4061], ["Si", 0.9953, 0.2453, 0.3646], ["Si", 0.2491, 0.9993, 0.3665], ["Si", 0.0049, 0.7561, 0.365], ["Si", 0.2541, 0.502, 0.3642], ["Si", 0.5024, 0.2497, 0.3646], ["Si", 0.7461, 0.9975, 0.3639], ["Si", 0.4987, 0.7479, 0.3657], ["Si", 0.745, 0.4932, 0.3651], ["Si", 0.125, 0.125, 0.3188], ["Si", 0.375, 0.375, 0.3188], ["Si", 0.125, 0.625, 0.3188], ["Si", 0.375, 0.875, 0.3188], ["Si", 0.625, 0.125, 0.3188], ["Si", 0.875, 0.375, 0.3188], ["Si", 0.625, 0.625, 0.3188], ["Si", 0.875, 0.875, 0.3188], ["Si", 0.0, 0.0, 0.2732], ["Si", 0.25, 0.25, 0.2732], ["Si", 0.0, 0.5, 0.2732], ["Si", 0.25, 0.75, 0.2732], ["Si", 0.5, 0.0, 0.2732], ["Si", 0.75, 0.25, 0.2732], ["Si", 0.5, 0.5, 0.2732], ["Si", 0.75, 0.75, 0.2732], ["Si", 0.125, 0.375, 0.2277], ["Si", 0.375, 0.125, 0.2277], ["Si", 0.125, 0.875, 0.2277], ["Si", 0.375, 0.625, 0.2277], ["Si", 0.625, 0.375, 0.2277], ["Si", 0.875, 0.125, 0.2277], ["Si", 0.625, 0.875, 0.2277], ["Si", 0.875, 0.625, 0.2277], ["Si", 0.0, 0.25, 0.1821], ["Si", 0.25, 0.0, 0.1821], ["Si", 0.0, 0.75, 0.1821], ["Si", 0.25, 0.5, 0.1821], ["Si", 0.5, 0.25, 0.1821], ["Si", 0.75, 0.0, 0.1821], ["Si", 0.5, 0.75, 0.1821], ["Si", 0.75, 0.5, 0.1821], ["Si", 0.125, 0.125, 0.1366], ["Si", 0.375, 0.375, 0.1366], ["Si", 0.125, 0.625, 0.1366], ["Si", 0.375, 0.875, 0.1366], ["Si", 0.625, 0.125, 0.1366], ["Si", 0.875, 0.375, 0.1366], ["Si", 0.625, 0.625, 0.1366], ["Si", 0.875, 0.875, 0.1366], ["Si", 1.0, 0.9993, 0.0912], ["Si", 0.2552, 0.2488, 0.0895], ["Si", 0.9973, 0.498, 0.089], ["Si", 0.2531, 0.751, 0.0906], ["Si", 0.5047, 0.9944, 0.0871], ["Si", 0.7552, 0.2512, 0.0924], ["Si", 0.5025, 0.497, 0.0901], ["Si", 0.7554, 0.7503, 0.0902], ["Si", 0.1292, 0.3753, 0.044], ["Si", 0.38, 0.1251, 0.0413], ["Si", 0.1264, 0.8771, 0.0458], ["Si", 0.3831, 0.6285, 0.0447], ["Si", 0.6377, 0.375, 0.0457], ["Si", 0.8844, 0.1349, 0.0466], ["Si", 0.6479, 0.8762, 0.0399], ["Si", 0.8747, 0.6268, 0.0419], ["Si", 0.0308, 0.2286, 0.9973], ["Si", 0.2308, 0.0155, 0.9982], ["Si", 0.0216, 0.7366, 0.999], ["Si", 0.2298, 0.5271, 0.0018], ["Si", 0.5363, 0.2322, 0.0001], ["Si", 0.7548, 0.0402, 0.995], ["Si", 0.5376, 0.7253, 0.9991], ["Si", 0.7382, 0.5139, 0.9944], ["Hf", 0.2215, 0.2852, 0.8347], ["Zr", 0.8196, 0.7182, 0.6993], ["O", 0.8815, 0.9538, 0.8685], ["O", 0.3791, 0.3785, 0.4688], ["Hf", 0.9997, 0.7832, 0.8869], ["Zr", 0.2958, 0.1874, 0.5599], ["O", 0.0631, 0.0509, 0.7683], ["O", 0.9616, 0.98, 0.5973], ["O", 0.4895, 0.8014, 0.957], ["Zr", 0.1583, 0.9942, 0.8211], ["O", 0.549, 0.6637, 0.8075], ["Zr", 0.68, 0.996, 0.7306], ["O", 0.6214, 0.1857, 0.7425], ["O", 0.9843, 0.2696, 0.9472], ["O", 0.6345, 0.4192, 0.7933], ["O", 0.2897, 0.1262, 0.6355], ["O", 0.8262, 0.4378, 0.8458], ["O", 0.1004, 0.9526, 0.887], ["Zr", 0.6737, 0.6009, 0.5522], ["O", 0.9801, 0.0656, 0.5047], ["Hf", 0.1415, 0.9956, 0.6234], ["O", 0.4711, 0.1581, 0.547], ["O", 0.6054, 0.1744, 0.8348], ["O", 0.8114, 0.0755, 0.782], ["O", 0.031, 0.5688, 0.784], ["O", 0.8051, 0.5066, 0.579], ["O", 0.8306, 0.7257, 0.8469], ["O", 0.4374, 0.9354, 0.497], ["O", 0.5848, 0.5075, 0.874], ["Zr", 0.9683, 0.0893, 0.9035], ["O", 0.2664, 0.7374, 0.5074], ["O", 0.3542, 0.4077, 0.8757], ["O", 0.4359, 0.514, 0.7507], ["O", 0.7844, 0.5785, 0.7592], ["Hf", 0.6199, 0.4846, 0.729], ["O", 0.9129, 0.7918, 0.6497], ["O", 0.5557, 0.0714, 0.669], ["O", 0.2386, 0.0071, 0.5612], ["O", 0.6608, 0.8819, 0.7904], ["Zr", 0.9568, 0.1514, 0.7279], ["O", 0.7279, 0.706, 0.5], ["O", 0.5759, 0.2973, 0.6134], ["Zr", 0.4522, 0.4972, 0.8214], ["O", 0.8067, 0.465, 0.9496], ["O", 0.096, 0.1799, 0.5865], ["Zr", 0.9255, 0.135, 0.5641], ["O", 0.4688, 0.8121, 0.5874], ["O", 0.2869, 0.8455, 0.794], ["O", 0.358, 0.1828, 0.7287], ["O", 0.0968, 0.1583, 0.8519], ["O", 0.3827, 0.6344, 0.907], ["Hf", 0.1635, 0.6956, 0.7866], ["Hf", 0.135, 0.284, 0.6454], ["O", 0.55, 0.5595, 0.601], ["O", 0.8775, 0.8719, 0.4679], ["Hf", 0.8737, 0.4271, 0.6327], ["O", 0.2226, 0.2178, 0.4994], ["O", 0.1724, 0.344, 0.7741], ["O", 0.2831, 0.9459, 0.9549], ["O", 0.4985, 0.3179, 0.9578], ["Zr", 0.4771, 0.1529, 0.7901], ["O", 0.1119, 0.3916, 0.8741], ["O", 0.6461, 0.6326, 0.6893], ["Zr", 0.9319, 0.4105, 0.9009], ["O", 0.6873, 0.8636, 0.6734], ["O", 0.2743, 0.4735, 0.9533], ["Zr", 0.4702, 0.4744, 0.9254], ["O", 0.4312, 0.8369, 0.6805], ["O", 0.6092, 0.5947, 0.9774], ["O", 0.8468, 0.035, 0.9527], ["O", 0.3996, 0.3228, 0.8001], ["O", 0.5601, 0.5117, 0.5059], ["O", 0.0397, 0.8231, 0.8133], ["Zr", 0.324, 0.3654, 0.735], ["Hf", 0.3368, 0.8584, 0.5487], ["O", 0.6346, 0.1272, 0.9834], ["Zr", 0.7272, 0.5837, 0.8274], ["Hf", 0.2066, 0.5521, 0.891], ["Zr", 0.3812, 0.0327, 0.6889], ["O", 0.9178, 0.5593, 0.6838], ["O", 0.039, 0.4063, 0.6123], ["Hf", 0.7949, 0.8958, 0.6181], ["O", 0.013, 0.5865, 0.8974], ["O", 0.1823, 0.682, 0.722], ["Hf", 0.7623, 0.2532, 0.8172], ["O", 0.0112, 0.3291, 0.6966], ["O", 0.309, 0.3522, 0.5903], ["O", 0.7025, 0.7537, 0.5944], ["O", 0.0601, 0.1189, 0.6707], ["O", 0.8869, 0.2983, 0.7682], ["O", 0.2084, 0.816, 0.6079], ["O", 0.4519, 0.8882, 0.8626], ["Zr", 0.9469, 0.4616, 0.7428], ["O", 0.2731, 0.5788, 0.8234], ["O", 0.1307, 0.6345, 0.9864], ["Zr", 0.4293, 0.4348, 0.63], ["Zr", 0.8451, 0.8934, 0.8069], ["O", 0.8172, 0.2532, 0.6088], ["Hf", 0.6538, 0.2318, 0.6733], ["Zr", 0.354, 0.8216, 0.9126], ["O", 0.123, 0.1141, 0.9804], ["Zr", 0.6404, 0.1938, 0.5624], ["O", 0.7397, 0.0437, 0.5755], ["O", 0.7989, 0.1033, 0.6905], ["O", 0.619, 0.105, 0.4739], ["O", 0.5108, 0.3668, 0.6902], ["O", 0.865, 0.2244, 0.8724], ["O", 0.4828, 0.9825, 0.7541], ["Hf", 0.4769, 0.8355, 0.8018], ["O", 0.2658, 0.3947, 0.6732], ["O", 0.3852, 0.6144, 0.6522], ["O", 0.1862, 0.7399, 0.8863], ["O", 0.8509, 0.8625, 0.739], ["Hf", 0.5437, 0.7288, 0.64], ["O", 0.9715, 0.7939, 0.9526], ["O", 0.115, 0.6137, 0.4617], ["O", 0.7691, 0.2446, 0.5124], ["Zr", 0.2649, 0.7529, 0.6689], ["O", 0.3113, 0.1088, 0.8218], ["O", 0.7513, 0.386, 0.6914], ["O", 0.2177, 0.9347, 0.6832]]}, "structure_after_r2scan": {"lattice_angstrom": [[10.88, 0.0, 0.0], [0.0, 10.88, 0.0], [0.0, 0.0, 29.865]], "sites_fractional": [["Si", 0.9641, 0.9869, 0.46], ["Si", 0.2726, 0.2752, 0.4532], ["Si", 0.0237, 0.5274, 0.4352], ["Si", 0.2243, 0.7176, 0.4568], ["Si", 0.5037, 0.0104, 0.4582], ["Si", 0.7204, 0.2126, 0.4608], ["Si", 0.4853, 0.4752, 0.4596], ["Si", 0.7666, 0.7722, 0.456], ["Si", 0.1277, 0.3659, 0.4056], ["Si", 0.375, 0.1257, 0.4106], ["Si", 0.1232, 0.88, 0.4174], ["Si", 0.3785, 0.6218, 0.4136], ["Si", 0.6246, 0.3669, 0.4144], ["Si", 0.8656, 0.1209, 0.4113], ["Si", 0.6202, 0.8763, 0.4121], ["Si", 0.8612, 0.6314, 0.4067], ["Si", 0.9927, 0.2439, 0.3643], ["Si", 0.2472, 0.9985, 0.3666], ["Si", 0.0044, 0.7558, 0.3655], ["Si", 0.254, 0.5036, 0.3638], ["Si", 0.501, 0.2489, 0.3647], ["Si", 0.7448, 0.9973, 0.3642], ["Si", 0.4986, 0.7488, 0.3659], ["Si", 0.7439, 0.4927, 0.365], ["Si", 0.125, 0.125, 0.3188], ["Si", 0.375, 0.375, 0.3188], ["Si", 0.125, 0.625, 0.3188], ["Si", 0.375, 0.875, 0.3188], ["Si", 0.625, 0.125, 0.3188], ["Si", 0.875, 0.375, 0.3188], ["Si", 0.625, 0.625, 0.3188], ["Si", 0.875, 0.875, 0.3188], ["Si", 0.0, 0.0, 0.2732], ["Si", 0.25, 0.25, 0.2732], ["Si", 0.0, 0.5, 0.2732], ["Si", 0.25, 0.75, 0.2732], ["Si", 0.5, 0.0, 0.2732], ["Si", 0.75, 0.25, 0.2732], ["Si", 0.5, 0.5, 0.2732], ["Si", 0.75, 0.75, 0.2732], ["Si", 0.125, 0.375, 0.2277], ["Si", 0.375, 0.125, 0.2277], ["Si", 0.125, 0.875, 0.2277], ["Si", 0.375, 0.625, 0.2277], ["Si", 0.625, 0.375, 0.2277], ["Si", 0.875, 0.125, 0.2277], ["Si", 0.625, 0.875, 0.2277], ["Si", 0.875, 0.625, 0.2277], ["Si", 0.0, 0.25, 0.1821], ["Si", 0.25, 0.0, 0.1821], ["Si", 0.0, 0.75, 0.1821], ["Si", 0.25, 0.5, 0.1821], ["Si", 0.5, 0.25, 0.1821], ["Si", 0.75, 0.0, 0.1821], ["Si", 0.5, 0.75, 0.1821], ["Si", 0.75, 0.5, 0.1821], ["Si", 0.125, 0.125, 0.1366], ["Si", 0.375, 0.375, 0.1366], ["Si", 0.125, 0.625, 0.1366], ["Si", 0.375, 0.875, 0.1366], ["Si", 0.625, 0.125, 0.1366], ["Si", 0.875, 0.375, 0.1366], ["Si", 0.625, 0.625, 0.1366], ["Si", 0.875, 0.875, 0.1366], ["Si", 0.9986, 0.0001, 0.0915], ["Si", 0.2529, 0.2495, 0.0896], ["Si", 0.9959, 0.4989, 0.0898], ["Si", 0.2515, 0.751, 0.0905], ["Si", 0.5028, 0.9958, 0.0878], ["Si", 0.7533, 0.2525, 0.0927], ["Si", 0.5006, 0.4982, 0.0905], ["Si", 0.7529, 0.7517, 0.0902], ["Si", 0.1239, 0.3753, 0.0443], ["Si", 0.3767, 0.1248, 0.0419], ["Si", 0.1228, 0.8763, 0.046], ["Si", 0.3798, 0.6273, 0.0442], ["Si", 0.6338, 0.3761, 0.0463], ["Si", 0.8804, 0.134, 0.0472], ["Si", 0.6417, 0.8774, 0.0404], ["Si", 0.8721, 0.6258, 0.043], ["Si", 0.0238, 0.2285, 0.9977], ["Si", 0.2264, 0.0159, 0.9994], ["Si", 0.0165, 0.7361, 0.9998], ["Si", 0.2234, 0.5268, 0.0023], ["Si", 0.5309, 0.2339, 0.0016], ["Si", 0.7474, 0.0396, 0.9971], ["Si", 0.5325, 0.7265, 0.9995], ["Si", 0.7333, 0.5154, 0.996], ["Hf", 0.2008, 0.2841, 0.8341], ["Zr", 0.796, 0.7213, 0.6994], ["O", 0.8628, 0.9523, 0.8688], ["O", 0.3727, 0.3778, 0.47], ["Hf", 0.9825, 0.7824, 0.8877], ["Zr", 0.2717, 0.1933, 0.5584], ["O", 0.0433, 0.0513, 0.7681], ["O", 0.9364, 0.9879, 0.5985], ["O", 0.4803, 0.7979, 0.9567], ["Zr", 0.1385, 0.9935, 0.8209], ["O", 0.5278, 0.6644, 0.8069], ["Zr", 0.6593, 0.0002, 0.7312], ["O", 0.6028, 0.1886, 0.7422], ["O", 0.9733, 0.2651, 0.9474], ["O", 0.6123, 0.4205, 0.793], ["O", 0.2682, 0.1291, 0.6343], ["O", 0.8069, 0.4377, 0.8459], ["O", 0.0816, 0.9537, 0.8872], ["Zr", 0.6561, 0.6068, 0.5526], ["O", 0.9678, 0.0649, 0.5065], ["Hf", 0.1197, 0.9989, 0.6217], ["O", 0.4472, 0.1613, 0.546], ["O", 0.5847, 0.177, 0.8342], ["O", 0.7906, 0.0762, 0.7826], ["O", 0.011, 0.5686, 0.7826], ["O", 0.7838, 0.5124, 0.5811], ["O", 0.8101, 0.725, 0.8468], ["O", 0.4314, 0.9406, 0.4979], ["O", 0.5656, 0.5085, 0.8734], ["Zr", 0.9493, 0.0887, 0.9032], ["O", 0.2658, 0.7386, 0.5077], ["O", 0.3376, 0.4059, 0.8754], ["O", 0.4138, 0.5142, 0.7503], ["O", 0.7617, 0.5794, 0.7592], ["Hf", 0.5978, 0.4856, 0.7286], ["O", 0.8873, 0.7978, 0.65], ["O", 0.536, 0.076, 0.6692], ["O", 0.2176, 0.0123, 0.5595], ["O", 0.6397, 0.8845, 0.7905], ["Zr", 0.9383, 0.1523, 0.7273], ["O", 0.7176, 0.7064, 0.5001], ["O", 0.5537, 0.3001, 0.6114], ["Zr", 0.432, 0.4983, 0.8208], ["O", 0.7983, 0.4638, 0.9508], ["O", 0.0739, 0.1849, 0.5854], ["Zr", 0.9024, 0.141, 0.5632], ["O", 0.4458, 0.8279, 0.5907], ["O", 0.2662, 0.8451, 0.7945], ["O", 0.3381, 0.1836, 0.7279], ["O", 0.076, 0.1581, 0.8511], ["O", 0.3654, 0.632, 0.9082], ["Hf", 0.1426, 0.6956, 0.7862], ["Hf", 0.1143, 0.2887, 0.6443], ["O", 0.5272, 0.5662, 0.6002], ["O", 0.8729, 0.8702, 0.4704], ["Hf", 0.8546, 0.4304, 0.6336], ["O", 0.2054, 0.2237, 0.4972], ["O", 0.1511, 0.3404, 0.7734], ["O", 0.2748, 0.9477, 0.955], ["O", 0.4888, 0.3176, 0.959], ["Zr", 0.4567, 0.1553, 0.7892], ["O", 0.0962, 0.391, 0.8749], ["O", 0.6231, 0.6346, 0.6894], ["Zr", 0.9153, 0.4074, 0.9006], ["O", 0.6624, 0.8665, 0.6747], ["O", 0.2606, 0.4681, 0.9536], ["Zr", 0.4511, 0.4684, 0.9246], ["O", 0.4072, 0.8385, 0.6817], ["O", 0.6099, 0.6009, 0.9798], ["O", 0.8364, 0.0304, 0.9541], ["O", 0.3778, 0.324, 0.7995], ["O", 0.5507, 0.5085, 0.5066], ["O", 0.0209, 0.8217, 0.8142], ["Zr", 0.3021, 0.3656, 0.7343], ["Hf", 0.3229, 0.8683, 0.5478], ["O", 0.6297, 0.1293, 0.9851], ["Zr", 0.7065, 0.5831, 0.8277], ["Hf", 0.1888, 0.5531, 0.8919], ["Zr", 0.3604, 0.035, 0.6875], ["O", 0.8946, 0.5632, 0.6837], ["O", 0.0178, 0.4104, 0.6113], ["Hf", 0.7696, 0.9046, 0.6194], ["O", 0.996, 0.5859, 0.897], ["O", 0.162, 0.6883, 0.7219], ["Hf", 0.7426, 0.2526, 0.8169], ["O", 0.9878, 0.3325, 0.695], ["O", 0.2853, 0.3555, 0.5905], ["O", 0.6786, 0.7613, 0.5949], ["O", 0.0425, 0.1231, 0.6705], ["O", 0.8674, 0.2981, 0.768], ["O", 0.185, 0.8213, 0.6064], ["O", 0.435, 0.886, 0.862], ["Zr", 0.9232, 0.4624, 0.7421], ["O", 0.2516, 0.5783, 0.8238], ["O", 0.126, 0.6353, 0.9859], ["Zr", 0.408, 0.4394, 0.6292], ["Zr", 0.8238, 0.8926, 0.8075], ["O", 0.7936, 0.2567, 0.6122], ["Hf", 0.6375, 0.234, 0.6703], ["Zr", 0.3421, 0.82, 0.9134], ["O", 0.12, 0.1166, 0.9832], ["Zr", 0.6167, 0.1996, 0.5592], ["O", 0.7138, 0.0517, 0.5761], ["O", 0.7804, 0.1013, 0.6898], ["O", 0.61, 0.1128, 0.4767], ["O", 0.4903, 0.3697, 0.6886], ["O", 0.8446, 0.2237, 0.8726], ["O", 0.4622, 0.9849, 0.7539], ["Hf", 0.4569, 0.8362, 0.801], ["O", 0.2442, 0.3982, 0.6729], ["O", 0.3627, 0.6182, 0.652], ["O", 0.1696, 0.741, 0.8883], ["O", 0.8303, 0.8628, 0.7397], ["Hf", 0.5208, 0.7332, 0.6406], ["O", 0.961, 0.7917, 0.9538], ["O", 0.113, 0.614, 0.4636], ["O", 0.7635, 0.247, 0.5135], ["Zr", 0.2408, 0.7567, 0.6675], ["O", 0.2913, 0.11, 0.8215], ["O", 0.7302, 0.3873, 0.6923], ["O", 0.1955, 0.9385, 0.6816]]}, "definitions": "The barrier for holes is the channel's valence edge less the insulator's, and that for electrons is the insulator's conduction edge less the channel's. By our own rule, the glass's valence edge passes over one filled level for every 20 anions, which in oxides usually puts it 0.2 to 0.7 eV under the highest, and with nitrogen can put it further. Its conduction edge passes over up to as many empty levels that are spread over fewer than ten atoms.", "run_times": ["r²SCAN and HSE06 on the channel's crystal in our DFT code (8 atoms): 26 s on 16 vCPUs (Intel Xeon).", "melt, quench and vibrations of the glass with PET-MAD, 6 runs (99 atoms): 1,718 to 1,877 s each on 4 vCPUs (AMD EPYC).", "r²SCAN relaxation of the glass in our DFT code, 6 runs (99 atoms): 141 to 843 s each on 16 vCPUs (AMD EPYC, Intel Xeon).", "levels of the glass in our DFT code, once with HSE06 and twice with dielectric-dependent PBE0, 6 runs (99 atoms): 269 to 452 s each on 16 vCPUs (AMD EPYC).", "melt and quench of the insulator on the channel with PET-MAD, 10 runs (209 atoms): 572 to 1,321 s each on 16 vCPUs (AMD EPYC, Intel Xeon).", "r²SCAN relaxation of the stack in our DFT code, 10 runs (209 atoms): 107 to 210 s each on 16 vCPUs (AMD EPYC, Intel Xeon)."]}